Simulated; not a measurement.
{"formula": "Y2Ti2O7", "space_group": "Fd-3m", "property": "the optical frequencies, with the atoms that move in each", "method": {"name": "lattice dynamics at Γ, starting from the crystal as relaxed in r²SCAN0", "program": "our DFT code", "run_in": "r²SCAN0", "as_run": ["Our DFT code calculated the vibrations at Γ by perturbation theory in r²SCAN0, for the relaxed crystal. The force constants come from a coarser k-mesh than usual, and are corrected by the change that r²SCAN shows between the two."], "in_general": "The harmonic frequencies at the zone centre of the primitive cell are calculated in the ground state's own method and magnetic order, for a metal or an insulator. They leave out the longitudinal shift, anharmonicity and the rest of the zone, so they can't show that a crystal is stable. Against 15 or more crystals' measurements, r²SCAN's and HSE06's highest frequency was typically 2 or 3% off, more if soft. Our DFT code gives the force constants, or VASP the forces on displaced atoms, from which our own scripts take them. The scripts impose the crystal's symmetry and the acoustic sum rule, and find the modes."}, "notes": ["Our DFT code calculated the vibrations at Γ by perturbation theory in r²SCAN0, for the relaxed crystal. The force constants come from a coarser k-mesh than usual, and are corrected by the change that r²SCAN shows between the two."], "values": {"lowest_optical_vibration_at_Γ_in_cm⁻¹": 52, "highest_vibration_at_Γ_without_the_longitudinal_shift_in_cm⁻¹": 821}, "structure": {"origin_choice": 2, "cell": {"a": 10.037}, "sites": [["Y", "16c", 0, 0, 0], ["Ti", "16d", 0.5, 0.5, 0.5], ["O", "8a", 0.125, 0.125, 0.125], ["O", "48f", 0.4209, 0.125, 0.125]], "relaxed_in": "r²SCAN0", "starting_structure": "a measured one from the Crystallography Open Database"}, "notes_on_the_results": {"notes": ["Optical vibrations at Γ in cm⁻¹, each with the element that has the largest share of its kinetic energy: 52 (×3, 93% Y), 93 (×3, 93% Ti), 100 (×3, 70% Ti), 105 (×2, 93% Y), 147 (×3, 55% Y), 198 (×2, 79% O), 203 (×3, 55% O), 272 (×3, 84% O), 275 (×3, 100% O), 309 (×3, 100% O), 312 (45% O), 320 (×3, 100% O), 339 (×2, 100% O), 382 (×3, 58% Ti), 413 (50% Y), 453 (53% Ti), 462 (×3, 100% O), 463 (×3, 85% O), 510 (×2, 73% Ti), 535 (100% O), 566 (×3, 100% O), 571 (×3, 68% O), 592 (×3, 100% O), 603 (×3, 100% O), 821 (×3, 100% O). In a polar crystal these are the transverse frequencies.", "Each element's frequency in cm⁻¹, if one of its atoms moved in every primitive cell, all in step, with the other atoms held, as a root mean square over sites and directions: Y 195, Ti 314 and O 465. The root mean square of all the frequencies at Γ, with the three acoustic ones as zero, is 403 cm⁻¹."]}, "run_times": {"this_calculation": ["Our DFT code, r²SCAN0 DFPT Γ-point phonons with their ground state (22 atoms, 16 k-points): 9.6 min on 16 vCPUs (AMD EPYC).", "Our DFT code, r²SCAN DFPT Γ-point phonons with their ground state, 2 runs (22 atoms): 53 s (16 k-points) and 2.5 min (4×4×4 k-mesh) on 16 vCPUs (AMD EPYC).", "Together these used 3.5 vCPU-hours."]}}